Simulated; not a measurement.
{"formula": "CaBe2(PO4)2", "space_group": "P2_1/c", "property": "band gap", "method": {"name": "HSE06, without phonons or spin–orbit coupling, but for the values that name the coupling", "program": "dft"}, "values": {"band_gap_eV": 7.87, "gap_type": "direct", "valence_top_at": "Γ", "conduction_bottom_at": "Γ", "least_direct_gap_eV": 7.87, "band_gap_with_spin_orbit_eV": 7.87}, "structure": {"cell": {"a": 7.798, "b": 8.796, "c": 8.296, "beta": 90.42}, "sites": [["Ca", "4e", 0.244, 0.086, 0.3856], ["Be", "4e", 0.0698, 0.0781, 0.7667], ["Be", "4e", 0.4292, 0.6946, 0.4447], ["P", "4e", 0.0609, 0.6974, 0.4412], ["P", "4e", 0.4395, 0.0822, 0.7619], ["O", "4e", 0.0031, 0.0887, 0.1926], ["O", "4e", 0.0569, 0.637, 0.8779], ["O", "4e", 0.0688, 0.1902, 0.92], ["O", "4e", 0.2392, 0.6541, 0.4987], ["O", "4e", 0.2589, 0.079, 0.6838], ["O", "4e", 0.4359, 0.193, 0.9039], ["O", "4e", 0.4364, 0.633, 0.8717], ["O", "4e", 0.4951, 0.0746, 0.188]], "relaxed_in": "r²SCAN", "starting_structure": "a measured one from the Crystallography Open Database"}, "ground_state": {"method": "r²SCAN", "program": "dft", "energy_above_hull_meV_per_atom": 0, "band_gap_eV": 6.68, "magnetic_order": "none"}, "notes_on_the_results": {"notes": ["Spin–orbit coupling doesn't change the gap in r²SCAN on this structure, and so is taken not to change HSE06's."], "on_the_method": {"known_error": "In our tests on 19 crystals other than halides to which it gave over 6 eV, HSE06 missed the measured gap, mostly an edge of absorption, by 0.65 eV on average, and was usually too narrow."}}, "run_times": {"this_property": ["HSE06 single point with band energies (52 atoms, 12 k-points, bands at 6 k-points): 43 s on 16 vCPUs (AMD EPYC).", "r²SCAN+SOC single point with band energies (52 atoms, 3×3×3 k-mesh, with a search for the band edges over many further k-points): 43 s on 16 vCPUs (AMD EPYC).", "Together these used 23 vCPU-minutes.", "Of these, the runs added for a study of the band edges with spin–orbit coupling (methods run: r²SCAN+SOC) used 11 vCPU-minutes.", "A calculation may also rest on runs that weren't added for it."]}}